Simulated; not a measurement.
{"formula": "Rb3NaCa2F9", "space_group": "P-3m1", "property": "magnetic ground state among collinear orders", "method": {"name": "r²SCAN", "program": "dft", "known_error": "On oxides and halides that come out as metals without a U in our tests, it told rightly whether a magnet has a net moment or is an antiferromagnet in 25 of 44, and gave moments to 32 of 38 that have no magnetic order. Its competing phases and elements may have used any of our builds. Put on one zero, their energies agreed within 0.13 meV per atom in nine of ten, but about one magnetic run in fifty ended in another state."}, "notes": ["The moments are spins alone, and a site's is that within a sphere whose radius is about 0.4 of its atom's shortest bond.", "A label such as F2 counts that element's sites, in the structure's order.", "r²SCAN can give a metal moments that are too large, or that the real one lacks, and can choose the wrong order."], "caution": "Some of these results are doubtful; see the notes after them.", "values": {"magnetic_order": "ferromagnetic", "kind_of_order_is_decided_in_this_method": false, "net_moment_μB_per_formula_unit": 1.0, "magnetisation_T": 0.044, "site_moments_μB": {"F2": 0.16}, "spin_polarisation_at_fermi_level_percent": -100, "whole_band_gap_of_the_insulating_spin_eV": 7.8, "list_of_orders": [{"order": "parallel spins", "energy_meV_per_magnetic_atom": 0}, {"order": "spins opposed in none of the F2–F2 pairs at 3.10 Å and all at 5.48 Å", "energy_meV_per_magnetic_atom": 1.5}, {"order": "parallel spins on F2 with the smaller F2 opposed (0.2 μB on only 1/6 of the F)", "energy_meV_per_magnetic_atom": 2.7}, {"order": "parallel spins on F2 with the smaller F2 opposed (0.2 μB on only 1/3 of the F)", "energy_meV_per_magnetic_atom": 3.6}]}, "structure": {"cell": {"a": 6.251, "c": 7.758}, "sites": [["Rb", "1a", 0, 0, 0], ["Rb", "2d", "1/3", "2/3", 0.3471], ["Na", "1b", 0, 0, 0.5], ["Ca", "2d", "1/3", "2/3", 0.8359], ["F", "3e", 0.5, 0, 0], ["F", "6i", 0.1681, 0.8319, 0.6666]], "relaxed_in": "r²SCAN", "starting_structure": "a calculated one from the Alexandria database"}, "ground_state": {"method": "r²SCAN", "program": "dft", "energy_above_hull_meV_per_atom": 59}, "notes_on_the_results": {"notes": ["By their coarse meshes of k-points, the list's energies can be several meV off.", "The polarisation is averaged over about 0.1 eV, and is negative since it favours the minority spin.", "The magnetic order is undecided, since the lowest states are too close to rank with confidence. One of them has opposed spins and no net moment, and the values are for another.", "No state is clearly lower than this one, of those found from 13 collinear starts. The list's distances and energies, per magnetic atom, are from rougher runs with fewer k-points, on the structure relaxed from parallel spins. With the full k-points, and relaxed only where that promised a gain, the best other state lies 1.3 meV per magnetic atom higher. The list leaves out the state without moments, which lies at +13.2. One rougher run, whose opposed spins are slight within the atomic spheres, ended 3.4 meV per magnetic atom above parallel spins, and isn't counted among the other states. The atoms that count as magnetic here are 2/3 of the F.", "The ground state's Fermi level lies less than 0.1 eV below a gap of about 7.5 eV, with 1 hole between them for every 15 atoms. It is a half-metal, with its gap in the majority spin. The crystal's carriers and moments are those of holes in its anions' p bands. A functional without exact exchange spreads such holes too far, and so can a hybrid on the same symmetric structure. A real crystal would probably trap them, on single anions or in bonds between two, and not be a magnetic metal."]}}